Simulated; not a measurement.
{"formula": "Li3Ce3NpS8", "space_group": "R-3m", "property": "a calculation that gave no result", "of": {"calculation": "an absorption spectrum", "settings": {"gap": "HSE06", "wavelength": 589, "thickness": 500}}, "method": {"name": "an absorption spectrum, for the crystal as relaxed in r²SCAN", "program": "dft"}, "notes": ["The remaining notes are on the crystal's structure and ground state.", "r²SCAN leaves the 4f electron of trivalent Ce at the Fermi level, which can make an insulator a metal. A partly filled 4f shell has several states in r²SCAN, and a calculation can end in one that is up to 0.1 eV per atom above the lowest.", "A partly filled 5f shell has several states in r²SCAN, and a calculation can end in one that is up to 0.1 eV per atom above the lowest, with another gap and another ranking of the magnetic orders.", "The ground state's moments on neptunium are the spins alone, without the orbital moments that spin–orbit coupling brings. The real moments on neptunium, and their order, may be quite different, or they may vanish.", "Beside the open 4f shell of trivalent Ce, Eu or Yb, the gap in r²SCAN usually opens at the 4f levels, and was 4 to 8 times too narrow in our tests on five oxides.", "r²SCAN can choose the wrong magnetic order, or give one to a crystal that really has none."], "caution": "The crystal's structure or ground state is in some doubt; see the notes after the results.", "structure": {"cell": {"a": 8.231, "c": 18.322}, "sites": [["Li", "9d", 0.5, 0, 0.5], ["Ce", "9e", 0.5, 0, 0], ["Np", "3a", 0, 0, 0], ["S", "6c", 0, 0, 0.2487], ["S", "18h", 0.1579, 0.8421, 0.0817]], "relaxed_in": "r²SCAN", "starting_structure": "a calculated one from the Alexandria database"}, "ground_state": {"method": "r²SCAN", "program": "dft", "energy_above_hull_meV_per_atom": 52, "magnetic_order": "ferromagnetic", "kind_of_order_is_decided_in_this_method": false}, "notes_on_the_results": {"notes": ["It stopped with an error.", "The remaining notes are on the crystal's structure and ground state.", "The magnetic order is undecided, since the runs disagree on how the lowest states rank.", "The magnetic order is in doubt, since the runs that ranked the orders may have filled the orbitals differently."]}, "run_times": {"this_calculation": ["r²SCAN single point with independent-particle optics, stopped by an error, 3 runs (15 atoms, 7×7×7 k-mesh, 115 empty bands, spin-polarised): 3.0 to 12 min each on 16 vCPUs (Intel Xeon), summing to 21 min.", "r²SCAN single point with independent-particle optics (15 atoms, 7×7×7 k-mesh, 1 k-point for the optics, 67 empty bands, spin-polarised): 1.8 min on 16 vCPUs (Intel Xeon).", "Together these used 6.1 vCPU-hours."]}}